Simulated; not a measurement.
{"formula": "In2UBr6", "space_group": "P2_1/c", "property": "effective masses", "method": {"name": "r²SCAN+U without spin–orbit coupling or phonons, as the bare bands' conductivity masses, averaged over each edge's carriers at 300 K", "program": "The DFT code and BoltzTraP2 26.3.1"}, "notes": ["A carrier's mass is the harmonic mean over directions.", "The distance to the next band is the least at one k-point, among the states within 0.1 eV of the edge.", "A density-of-states mass is that of one band with both spins which would hold as many carriers.", "The moments are held in their order, which a real crystal may have lost at 300 K. Another order, even of nearly the same energy, can halve or double a heavy mass.", "Values are capped at 50 mₑ. A heavier mass is only rough, and the interpolation's noise can make it far too light.", "These masses can depend strongly on the U, and with the same U two codes differed by a quarter in one of our tests. Real carriers in such a crystal may hop as small polarons, which are left out.", "In reality an actinide's 5f bands are much changed by spin–orbit coupling and by correlation, which are left out, so the figures for any edge that is made of them are only a rough guide.", "Coordinates of k are in the reciprocal axes of the conventional cell.", "The remaining notes are on the crystal's structure and ground state.", "The ground state's moments on uranium are the spins alone, without the orbital moments that spin–orbit coupling brings. The real moments on uranium, and their order, may be quite different, or they may vanish.", "In our tests on UO₂, CeO₂ and CeF₃, the gap in r²SCAN+U was about 1 to 3 eV too narrow (against the measured gaps in Chen and Kaltsoyannis, J. Phys. Chem. C 126, 11426, 2022; Lukens et al., Chemical Science, 2023; and Itoh et al., Journal of Luminescence, 2009).", "With spin–orbit coupling a gap in r²SCAN+U is usually too narrow, so it needn't be nearer the real one than the gap without.", "r²SCAN+U can choose the wrong magnetic order, or give one to a crystal that really has none."], "caution": "Some of these results are doubtful; see the notes after them.", "structure": {"cell": {"a": 7.555, "b": 8.494, "c": 12.632, "beta": 124.08}, "sites": [["In", "4e", 0.2881, 0.0991, 0.7662], ["U", "2a", 0, 0, 0], ["Br", "4e", 0.1415, 0.0309, 0.2558], ["Br", "4e", 0.2302, 0.7222, 0.057], ["Br", "4e", 0.357, 0.1672, 0.0427]], "relaxed_in": "r²SCAN+U (U = 1 eV on uranium)", "starting_structure": "a calculated one from the Open Quantum Materials Database"}, "values": {"electron_mass_mₑ": "over 50", "electron_masses_by_direction_mₑ": {"at 4° from c": "over 50", "along b": "over 50", "at 4° from the normal to the bc plane": "over 50"}, "electron_density_of_states_mass_mₑ": 19, "effective_density_of_conduction_states_at_300_K_per_cm3": 2e+21, "conduction_bottom_at": "Γ", "distance_to_the_next_conduction_band_of_its_spin_eV": 0.0, "distance_to_the_conduction_bottom_of_the_other_spin_eV": 0.95, "hole_mass_mₑ": 4.0, "hole_masses_by_direction_mₑ": {"at 24° from [101]": 2.5, "at 9° from [10−1]": 4.0, "along b": 9.8}, "hole_density_of_states_mass_mₑ": 6.5, "effective_density_of_valence_states_at_300_K_per_cm3": 4.2e+20, "valence_top_at": "zone-boundary point k = (0.5, 0, 0)", "distance_to_the_next_valence_band_of_its_spin_eV": 0.0, "distance_to_the_valence_top_of_the_other_spin_eV": 0.04}, "ground_state": {"method": "r²SCAN+U", "program": "dft", "energy_above_hull_meV_per_atom": 40, "magnetic_order": "ferromagnetic", "kind_of_order_is_decided_in_this_method": false}, "notes_on_the_results": {"notes": ["The conduction band comes within 0.02 eV of its bottom at the zone-boundary point k = (0.5, 0, 0) too.", "Electrons, whose edge lies at Γ: 57 mₑ at 4° from c, 94 along b and 510 at 4° from the normal to the bc plane, with a harmonic mean of 99. Their band comes within 0.02 eV of that edge at the zone-boundary point k = (0.5, 0, 0), where the gap counts as direct. Their density-of-states mass, that of one band with both spins which would hold as many carriers as all their valleys do, is 18.8 mₑ. At the edge's own wavevector, the next band of its spin lies 0.01 eV higher. Among the states within 0.1 eV of the edge, that vertical distance falls to zero. The other spin's edge lies about 0.95 eV higher.", "HSE06 puts the conduction bottom at zone-boundary point k = (0.5, 0, 0), so the electrons' masses may differ from these.", "HSE06 puts the valence top at zone-boundary point k = (0, 0.5, 0), so the holes' masses may differ from these.", "The remaining notes are on the crystal's structure and ground state.", "The magnetic order is undecided, since the lowest states are too close to rank with confidence. The spins lie 7.6 Å or more apart and hardly couple, so they would be paramagnetic at all but the lowest temperatures."], "on_the_method": {"known_error": "We have no test on magnets or on bands as narrow as its electrons' and holes', whose masses depend strongly on the functional and the U, and whose real carriers often hop as small polarons."}}, "run_times": {"this_property": ["r²SCAN+U single point with band energies, 7 runs (18 atoms, 60 k-points, spin-polarised): from 32 s (bands at 1 k-point) to 7.2 min (bands at 320 k-points) on 16 vCPUs, summing to 19 min.", "BoltzTraP2, band interpolation and Boltzmann transport (18 atoms, 17 bands, 488 irreducible k-points): 16 s on 4 vCPUs (AMD EPYC).", "Together these used 5.1 vCPU-hours."]}}